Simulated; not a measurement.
{"formula": "Sr2VO4Cl", "space_group": "Pbcm", "property": "effective masses", "method": {"name": "r²SCAN without spin–orbit coupling or phonons, as the bare bands' conductivity masses, averaged over each edge's carriers at 300 K", "program": "The DFT code and BoltzTraP2 26.3.1"}, "notes": ["A carrier's mass is the harmonic mean over directions.", "The distance to the next band is the least at one k-point, among the states within 0.1 eV of the edge.", "Coordinates of k are in the reciprocal axes of the conventional cell.", "The remaining notes are on the crystal's structure and ground state.", "In our tests on thirteen oxides of pentavalent V, the gap in r²SCAN was from 13% narrower than the measured one to 30% wider, and more often wider."], "caution": "Some of these results are doubtful; see the notes after them.", "values": {"electron_mass_mₑ": 6.4, "electron_masses_by_direction_mₑ": {"along b": 3.8, "along c": 5.9, "along a": 31}, "electron_density_of_states_mass_mₑ": 5.9, "effective_density_of_conduction_states_at_300_K_per_cm3": 3.6e+20, "conduction_bottom_at": "zone-boundary point k = (0.5, 0, 0)", "distance_to_the_next_conduction_band_eV": 0.0, "hole_mass_mₑ": 3.4, "hole_masses_by_direction_mₑ": {"along b": 1.5, "along a": 8.1, "along c": 13}, "hole_density_of_states_mass_mₑ": 4.4, "effective_density_of_valence_states_at_300_K_per_cm3": 2.3e+20, "valence_top_at": "zone-boundary point k = (0.5, 0, 0)", "distance_to_the_next_valence_band_eV": 0.0}, "structure": {"cell": {"a": 6.554, "b": 7.505, "c": 11.493}, "sites": [["Sr", "4c", 0.1242, 0.25, 0], ["Sr", "4d", 0.364, 0.5335, 0.25], ["V", "4c", 0.6272, 0.25, 0], ["O", "8e", 0.2168, 0.5738, 0.0293], ["O", "8e", 0.4716, 0.2259, 0.619], ["Cl", "4d", 0.0121, 0.8118, 0.25]], "relaxed_in": "r²SCAN", "starting_structure": "a calculated one from the Materials Project"}, "ground_state": {"method": "r²SCAN", "program": "dft", "energy_above_hull_meV_per_atom": 0, "magnetic_order": "none"}, "notes_on_the_results": {"on_the_method": {"known_error": "We have no test on bands as narrow as its electrons' and holes', whose masses depend strongly on the functional, and whose real carriers often hop as small polarons."}}, "run_times": {"this_property": ["r²SCAN single point with band energies, 5 runs (32 atoms, 18 k-points): from 16 s (bands at 27 k-points) to 2.0 min (bands at 152 k-points) on 16 vCPUs (AMD EPYC), summing to 5.1 min.", "BoltzTraP2, band interpolation and Boltzmann transport (32 atoms, 18 bands, 310 irreducible k-points): 5 s on 4 vCPUs (Intel Xeon).", "Together these used 82 vCPU-minutes."]}}